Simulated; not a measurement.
{"formula": "MgVSiO5", "space_group": "P1", "property": "band gap", "method": {"name": "HSE06, without phonons or spin–orbit coupling", "program": "dft", "known_error": "In our tests on seven magnetic oxides of Ti or V, HSE06's gap was 0.9 to 2.2 eV wider than the measured one."}, "notes": ["Whether the gap is direct is judged in the zone of the magnetic cell, which is twice as large as the crystal's primitive cell and folds its bands.", "Excitations within a partly filled d shell can absorb light far below this gap.", "The remaining notes are on the crystal's structure and ground state.", "r²SCAN+U can choose the wrong magnetic order, or give one to a crystal that really has none.", "A U can give moments to a compound with one d electron that really has none, as it does the metal SrVO₃, and VO₂, whose ions really pair."], "caution": "The crystal's structure or ground state is in some doubt; see the notes after the results.", "values": {"band_gap_eV": 2.94, "gap_type": "direct", "least_direct_gap_eV": 2.94, "sizes_of_the_largest_moments_within_atomic_spheres_μB": {"V": 0.74}}, "structure": {"cell": {"a": 5.083, "b": 5.325, "c": 6.952, "alpha": 104.85, "beta": 101.59, "gamma": 107.94}, "sites": [["Mg", "1a", 0, 0, 0], ["Mg", "1a", 0.2895, 0.6078, 0.4971], ["V", "1a", 0.6307, 0.287, 0.2165], ["V", "1a", 0.6653, 0.2714, 0.7106], ["Si", "1a", 0.3446, 0.6012, 0.934], ["Si", "1a", 0.9569, 0.9516, 0.4463], ["O", "1a", 0.0712, 0.4888, 0.7217], ["O", "1a", 0.2538, 0.0436, 0.6333], ["O", "1a", 0.3334, 0.3871, 0.0665], ["O", "1a", 0.3471, 0.8992, 0.0738], ["O", "1a", 0.5449, 0.3568, 0.443], ["O", "1a", 0.63, 0.6429, 0.8505], ["O", "1a", 0.6799, 0.9262, 0.5355], ["O", "1a", 0.7517, 0.2213, 0.9415], ["O", "1a", 0.9424, 0.6478, 0.3051], ["O", "1a", 0.9531, 0.1491, 0.2986]], "relaxed_in": "r²SCAN+U (U = 1 eV on V)", "starting_structure": "a calculated one from the Materials Project"}, "ground_state": {"method": "r²SCAN+U", "program": "dft", "energy_above_hull_meV_per_atom": 46, "band_gap_eV": 1.35, "magnetic_order": "antiferromagnetic", "kind_of_order_is_decided_in_this_method": false}, "notes_on_the_results": {"notes": ["The remaining notes are on the crystal's structure and ground state.", "Learned potentials relaxed some other structures of this formula and put them higher, and DFT didn't calculate them, so one may still be lower.", "The magnetic order is undecided, since the lowest states are too close to rank with confidence.", "The gap depends on the order: in r²SCAN+U and on the same k-points, another state, with a net moment of 1.0 μB per formula unit, has a gap that is 0.08 eV narrower."]}, "run_times": {"this_property": ["HSE06 single point with band energies (32 atoms, 24 k-points, bands at 4 k-points, spin-polarised): 95 s on 16 vCPUs (AMD EPYC)."]}}